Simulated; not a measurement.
{"formula": "PbGe4Se5", "space_group": "C2/m", "property": "orbital make-up of the electronic states", "method": {"name": "r²SCAN, with Löwdin's projections of the states", "program": "our DFT code", "known_error": "In our tests on 61 crystals, our DFT code and VASP agreed within 0.05 eV on a centre and 1 point on a share nine times in ten, but another choice of orbitals often changes a share by 10 to 60% of itself, and typically moves a centre by 0.1 eV, or by 0.3 for an early metal's d and 0.7 for a metal's p."}, "notes": ["Our DFT code projects the states on free atoms' orbitals, made orthogonal by Löwdin's method, and our own script averages over energy, so counts and shares are approximate.", "A shell's centre is the mean energy of the middle 80% of its filled states, over all its element's atoms, and its marks are the means around their 10% and 90% points. Its count includes its share of the bonds, so a formally empty shell has one too.", "Energies are from the valence-band top, and states are counted down to −17 eV. A shell may have gaps between its marks, so its centre is a mean and needn't be a level. Weight in a distant band can pull a mark far out, and the centre too.", "The shares of the highest filled and the lowest empty state are means over any states that are degenerate with them. Those within 0.3 eV can differ, since a flatter band nearby can outweigh that state.", "The rest of the states lies in shells that aren't named, such as most elements' outer s, or in no orbital, as between the atoms.", "These states are calculated without spin–orbit coupling, which would split Pb 6p and Se 4p, and could mix or swap the make-up of the band edges.", "The remaining notes are on the crystal's structure and ground state.", "Without spin–orbit coupling, the gap in r²SCAN of a compound of Pb, Bi or Po can be far wider than the real one, as it is in PbTe and Bi₂Te₃.", "With spin–orbit coupling a gap in r²SCAN is usually too narrow, so it needn't be nearer the real one than the gap without."], "values": {"filled_shells": {"Pb 6s": {"electrons_per_atom": 1.9, "centre_eV": -8.21, "lower_mark_eV": -10.6, "upper_mark_eV": -2.5}, "Pb 6p": {"electrons_per_atom": 1.7, "centre_eV": null, "lower_mark_eV": null, "upper_mark_eV": -1.5}, "Ge 4s": {"electrons_per_atom": 1.9, "centre_eV": -7.48, "lower_mark_eV": -10.8, "upper_mark_eV": -1.4}, "Ge 4p": {"electrons_per_atom": 1.9, "centre_eV": null, "lower_mark_eV": null, "upper_mark_eV": -1.9}, "Se 4p": {"electrons_per_atom": 4.4, "centre_eV": -3.46, "lower_mark_eV": -7.4, "upper_mark_eV": -1.3}}, "shares_within_0.3_eV_of_the_valence_band_top_percent": {"Se 4p": 50, "Ge 4s": 24, "Ge 4p": 13, "Pb 6p": 4, "Pb 6s": 4, "the rest": 5}, "shares_within_0.3_eV_of_the_conduction_band_bottom_percent": {"Ge 4p": 54, "Pb 6p": 16, "Se 4p": 7, "Ge 4s": 2, "the rest": 21}, "shares_of_the_highest_filled_state_percent": {"Se 4p": 62, "Ge 4s": 31, "Pb 6s": 5, "Ge 4p": 1, "the rest": 2}, "shares_of_the_lowest_empty_state_percent": {"Ge 4p": 52, "Pb 6p": 22, "Se 4p": 1, "the rest": 25}}, "structure": {"cell": {"a": 13.509, "b": 4.048, "c": 10.002, "beta": 119.61}, "sites": [["Pb", "2a", 0, 0, 0], ["Ge", "4i", 0.1945, 0, 0.7932], ["Ge", "4i", 0.3948, 0, 0.5907], ["Se", "2c", 0, 0, 0.5], ["Se", "4i", 0.2051, 0, 0.3157], ["Se", "4i", 0.3888, 0, 0.1072]], "relaxed_in": "r²SCAN", "starting_structure": "a calculated one from the Alexandria database"}, "ground_state": {"method": "r²SCAN", "program": "our DFT code", "energy_above_hull_meV_per_atom": 105, "magnetic_order": "none"}, "notes_on_the_results": {"notes": ["Part of Pb 6p lies far down, among the s bands, which pull its lower mark down to −13.8 eV, and can pull its centre too, which comes out at −4.88 eV, so neither is given as a value.", "Part of Ge 4p lies far down, among the s bands, which pull its lower mark down to −12.8 eV, and can pull its centre too, which comes out at −4.67 eV, so neither is given as a value."]}, "run_times": {"this_property": ["Our DFT code, r²SCAN single point with density of states (10 atoms, 8×8×8 k-mesh, 15×15×15 k-mesh for the density of states): 2.4 min on 16 vCPUs (Intel Xeon)."]}}